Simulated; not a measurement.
{"material": "amorphous Y₂O₃", "defect": "interstitial B", "method": "These results are calculated by density functional theory, in the hybrid HSE06 unless a key names another functional. The film is modelled by 6 periodic cells, with no surface, which were chosen from 12 for a low energy and a wide gap. First the learned potential PET-MAD-S 1.6 quenched them from the melt at about 600 K/ps, with springs to keep hot anions from pairing. r²SCAN then aged each by keeping whichever of over 100 local disturbances lowered it, and r²SCAN+rVV10 relaxed it to zero stress. Plain r²SCAN then relaxed its atoms once more. Each site is a random hollow of a cell. The film only relaxes about the defect, and isn't melted or annealed with it, so an impurity that was there during growth may be bonded otherwise. The search can move the defect by a bond or more, and to another place at each charge. Our plane-wave PAW DFT code relaxed each charge at fixed volume and spin, first in r²SCAN (500 eV) from distorted starts and from the neighbouring charges' structures, and then in HSE06 (450 eV) from the best of those, at the k-point (¼, ¼, ¼), with Γ too for the band edges. Spin–orbit coupling and zero-point motion are left out. Charged cells have Kumagai and Oba's correction, and vertical levels that of Gake et al., both in our own code, with the film's dielectric constants from perturbation theory in r²SCAN, at Γ in one to three of its cells.", "known_error": "In our tests, mostly on vacancies, H and main-group guests in oxides and nitrides, a site's thermodynamic level in HSE06 moved by 0.05 eV in VASP at the same structures (root mean square), by 0.2 in a cell four times as large, and by 0.2 with 60% more starts, which moved a mean of six sites by 0.1. Most hardly moved, and a few by 1 eV or more. Those starts moved HSE06's vertical levels by 0.4 eV, and formation energies in both HSE06 and r²SCAN by 0.2, apart from two sites in Si₃N₄. Where we compared them, HSE06's gaps of such cells lay from about 1.5 eV under measured ones (SiO₂ and AlN) to about 1 over (Nb₂O₅), so whether a level near an edge is in a real film's gap isn't settled.", "check_against_measurements": "In HSE06, eleven vertical levels in amorphous oxides were 0.9 eV from measured absorption, photoemission and detrapping energies (root mean square), which misses our bar of 0.6, though an absorption also has the attraction that these leave out. The error in a change was 1.2 eV, against 2.1 for predicting none. HSE06's thermodynamic levels in two silicate glasses failed against redox potentials in melts: under 80% of pairs were in order, and changes were worse than predicting none. A melt compensates each charge and these cells don't, and the errors follow the defect's charge, by about 1 eV for each unit.", "definitions": "A level is the Fermi level at which two relaxed charges are equal in energy, whatever barrier lies between them. A vertical level keeps the atoms of its first charge, and has no attraction between electron and hole. Each method's edges are its own highest filled and lowest empty levels of the same cell with nothing added. They can be tail states, and they and the film's own traps can lie on the miscoordinated atoms that a fast quench leaves. U is the level at which a charge gains an electron less that at which it loses one. It is given only at sites where every carrier is on or beside the defect, and the spin on the B changes in both steps with no bond between anions made or broken, so its mean needn't be the difference of the mean levels. A carrier counts as spread if under about half of it lies in a sphere of 15 atoms' volume. So small a cell can't hold a shallow, hydrogen-like state. A state with no unpaired electron is spin-restricted. Each method has its own state of each charge, which is the lowest that it found, except that one with a spread carrier has to be 0.7 eV lower to count, and one with a carrier trapped elsewhere 0.5 eV. Charges that weren't tried can be lower, as the film itself can trap further carriers. A bond is any contact within 0.45 Å of the covalent radii's sum that no third atom bridges at over 80°. Formation energies have the Fermi level at the method's own valence edge, and exchange atoms with α-rhombohedral B. They leave out what the glass itself gained, where undoing the defect shows a gain. If the B held all the change, its formal valence would be the charge.", "charges_tried": ["+3", "+2", "+1"], "sites": 6, "levels": [{"charges": "+3/+2", "above_valence_edge_in_hse06_ev": {"mean": 4.15, "standard_deviation": 0.35, "sites": 6}, "below_conduction_edge_in_hse06_ev": {"mean": 1.05, "standard_deviation": 0.31, "sites": 6}, "above_valence_edge_by_site_in_hse06_ev": [4.66, 3.73, 3.98, 4.47, 4.0, 4.07], "above_valence_edge_where_all_carriers_are_on_or_beside_the_defect_in_hse06_ev": {"mean": 4.17, "standard_deviation": 0.26, "sites": 3}, "above_valence_edge_in_r2scan_ev": {"mean": 3.3, "standard_deviation": 0.35, "sites": 6}, "notes_on_hse06": ["At 3 of the 6 sites a carrier lies mainly on the film's atoms beyond the defect's first neighbours at charge +2, in a trap that the film has anyway or that the defect made."]}, {"charges": "+2/+1", "above_valence_edge_in_hse06_ev": {"mean": 3.68, "standard_deviation": 0.67, "sites": 6}, "below_conduction_edge_in_hse06_ev": {"mean": 1.51, "standard_deviation": 0.65, "sites": 6}, "above_valence_edge_by_site_in_hse06_ev": [4.18, 4.26, 3.46, 3.43, 4.22, 2.55], "above_valence_edge_where_all_carriers_are_on_or_beside_the_defect_in_hse06_ev": {"mean": 3.15, "standard_deviation": 0.51, "sites": 3}, "above_valence_edge_in_r2scan_ev": {"mean": 2.86, "standard_deviation": 0.63, "sites": 6}, "notes_on_hse06": ["At 3 of the 6 sites a carrier lies mainly on the film's atoms beyond the defect's first neighbours at charge +2, in a trap that the film has anyway or that the defect made."]}, {"charges": "+3/+1", "above_valence_edge_in_hse06_ev": {"mean": 3.92, "standard_deviation": 0.37, "sites": 6}, "below_conduction_edge_in_hse06_ev": {"mean": 1.28, "standard_deviation": 0.34, "sites": 6}, "above_valence_edge_by_site_in_hse06_ev": [4.42, 4.0, 3.72, 3.95, 4.11, 3.31], "above_valence_edge_in_r2scan_ev": {"mean": 3.08, "standard_deviation": 0.38, "sites": 6}}], "vertical_levels": [{"from_charge": "+2", "to_charge": "+3", "above_valence_edge_in_hse06_ev": {"mean": 2.36, "standard_deviation": 0.57, "sites": 3}, "below_conduction_edge_in_hse06_ev": {"mean": 2.82, "standard_deviation": 0.61, "sites": 3}, "above_valence_edge_by_site_in_hse06_ev": [null, null, 1.97, 3.01, null, 2.1], "notes_on_hse06": ["At 3 of the 6 sites there is no value, as a carrier lay away from the defect, the orbital nearest the gap wasn't the defect's, the changed state wasn't found on it, or a calculation failed. The mean leaves such sites out."]}, {"from_charge": "+2", "to_charge": "+1", "above_valence_edge_in_hse06_ev": {"mean": 5.06, "standard_deviation": 0.21, "sites": 2}, "below_conduction_edge_in_hse06_ev": {"mean": 0.14, "standard_deviation": 0.07, "sites": 2}, "above_valence_edge_by_site_in_hse06_ev": [null, null, 5.2, null, null, 4.91], "notes_on_hse06": ["At 4 of the 6 sites there is no value, as a carrier lay away from the defect, the orbital nearest the gap wasn't the defect's, the changed state wasn't found on it, or a calculation failed. The mean leaves such sites out."]}, {"from_charge": "+1", "to_charge": "+2", "above_valence_edge_in_hse06_ev": {"mean": 1.28, "standard_deviation": 0.27, "sites": 6}, "below_conduction_edge_in_hse06_ev": {"mean": 3.92, "standard_deviation": 0.26, "sites": 6}, "above_valence_edge_by_site_in_hse06_ev": [1.52, 0.84, 1.46, 1.46, 1.33, 1.06]}], "u_by_charge_in_hse06_ev": {"+2": {"mean": -1.03, "standard_deviation": 0.5, "sites": 3}}, "states_in_hse06": [{"charge": "+3", "sites_where_it_is_the_lowest_of_the_charges_tried_somewhere_in_the_gap": 6, "sites_by_unpaired_electrons": {"0": 6}, "bonds_of_the_added_B": {"O": {"mean_number": 3.0, "mean_length_angstrom": 1.38}}, "formation_energy_in_r2scan_ev": {"mean": -7.17, "standard_deviation": 0.93, "sites": 6}}, {"charge": "+2", "sites_by_where_its_carriers_lie": {"some trapped elsewhere in the film": 3, "on or beside the defect": 3}, "sites_where_it_is_the_lowest_of_the_charges_tried_somewhere_in_the_gap": 2, "sites_by_unpaired_electrons": {"1": 6}, "sites_by_element_with_most_spin": {"Y": 3, "B": 3}, "the_guests_spin_and_bonds_are_of": "the 3 of these sites with no carrier elsewhere", "spin_on_the_added_B_where_the_state_has_unpaired_electrons": {"mean": 0.4, "standard_deviation": 0.1, "sites": 3}, "bonds_of_the_added_B": {"O": {"mean_number": 3.0, "mean_length_angstrom": 1.45}}, "formation_energy_in_r2scan_ev": {"mean": -3.87, "standard_deviation": 0.72, "sites": 6}}, {"charge": "+1", "sites_by_where_its_carriers_lie": {"on or beside the defect": 6}, "sites_where_it_is_the_lowest_of_the_charges_tried_somewhere_in_the_gap": 6, "sites_by_unpaired_electrons": {"0": 6}, "bonds_of_the_added_B": {"O": {"mean_number": 2.0, "mean_length_angstrom": 1.41}, "Y": {"mean_number": 1.2, "mean_length_angstrom": 2.7}}, "formation_energy_in_r2scan_ev": {"mean": -1.02, "standard_deviation": 0.34, "sites": 6}}], "film": {"cells": 6, "atoms_in_a_cell": {"O": 63, "Y": 42}, "atoms_of_all_its_cells_by_number_of_bonds_in_r2scan": {"O": {"3": 35, "4": 296, "5": 45, "6": 2}, "Y": {"5": 39, "6": 160, "7": 53}}, "density_in_r2scan_rvv10_g_per_cm3": 5.09, "static_dielectric_constant_in_r2scan": 17.94, "electronic_dielectric_constant_in_r2scan": 3.91, "gap_in_hse06_ev": 5.2, "gap_in_r2scan_ev": 4.19, "cells_found_to_trap_one_hole_stably_with_nothing_added_in_hse06": "6 of 6", "level_of_that_hole_above_valence_edge_in_hse06_ev": {"mean": 0.88, "standard_deviation": 0.12, "sites": 6}, "cells_found_to_trap_one_electron_stably_with_nothing_added_in_hse06": "6 of 6", "level_of_that_electron_above_valence_edge_in_hse06_ev": {"mean": 4.74, "standard_deviation": 0.13, "sites": 6}}, "run_times": ["a batch of r²SCAN relaxations in our DFT code, 109 runs (105 to 106 atoms): 16 to 890 s each on 16 vCPUs (AMD EPYC, Intel Xeon).", "a batch of r²SCAN single points in our DFT code, 6 runs (105 atoms): 10 to 14 s each on 16 vCPUs (AMD EPYC).", "a batch of HSE06 relaxations in our DFT code, 35 runs (105 to 106 atoms): 87 to 1,204 s each on 16 vCPUs (AMD EPYC, Intel Xeon).", "a batch of HSE06 single points in our DFT code, 12 runs (105 to 106 atoms): 34 to 539 s each on 16 vCPUs (AMD EPYC)."]}